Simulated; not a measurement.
{"formula": "Ba2Co2As2N", "space_group": "P-1", "property": "orbital make-up of the electronic states", "method": {"name": "r²SCAN, with Löwdin's projections of the states", "program": "our DFT code", "known_error": "In our tests on 61 crystals, our DFT code and VASP agreed within 0.05 eV on a centre and 1 point on a share nine times in ten, but another choice of orbitals often changes a share by 10 to 60% of itself, and typically moves a centre by 0.1 eV, or by 0.3 for an early metal's d and 0.7 for a metal's p."}, "notes": ["Our DFT code projects the states on free atoms' orbitals, made orthogonal by Löwdin's method, and our own script averages over energy, so counts and shares are approximate.", "A shell's centre is the mean energy of the middle 80% of its filled states, over all its element's atoms, and its marks are the means around their 10% and 90% points. Its count includes its share of the bonds, so a formally empty shell has one too.", "What a shell has below the lowest energy that is counted, as in the 2s bands of N, O and F, is left out, so its count can be short.", "Energies are from the Fermi level, and states are counted down to −12 eV, or −17 for Ba 5p and As 4s. A shell may have gaps between its marks, so its centre is a mean and needn't be a level. Weight in a distant band can pull a mark far out, and the centre too.", "Densities of states are of both spins, and are converged to about 5%, except beside narrow peaks and in dips. Those at the Fermi level are averaged over about 0.1 eV, so beside a steep edge they take in its tail.", "The rest of the states lies in shells that aren't named, such as most elements' outer s, or in no orbital, as between the atoms. Most metals' empty p shells aren't projected on, so their neighbours' counts and shares take in part of that weight.", "The empty d shell of Ba is projected on for the shares, and not for the counts.", "The d shell of Ba is wide enough to take in part of the neighbours' states, so its weight at the Fermi level can be too high.", "These states are calculated without spin–orbit coupling, which would split Ba 5p.", "The remaining notes are on the crystal's structure and ground state.", "r²SCAN can give a metal moments that are too large, or that the real one lacks, and can choose the wrong order.", "r²SCAN puts the magnetic metals Cr, Fe and Co too low in energy beside many of their compounds, so this crystal's energy above the hull may be too high."], "structure": {"cell": {"a": 4.136, "b": 6.161, "c": 6.669, "alpha": 98.41, "beta": 107.58, "gamma": 107.48}, "sites": [["Ba", "2i", 0.248, 0.7967, 0.6925], ["Co", "2i", 0.0666, 0.2689, 0.9256], ["As", "2i", 0.4447, 0.6292, 0.2235], ["N", "1a", 0, 0, 0]], "relaxed_in": "r²SCAN", "starting_structure": "a calculated one from the Alexandria database"}, "values": {"filled_shells": {"Ba 5p": {"electrons_per_atom": 6.0, "centre_eV": -13.6, "lower_mark_eV": -14.2, "upper_mark_eV": -12.6}, "Co 3d": {"electrons_per_atom": 7.7, "centre_eV": -2.51, "lower_mark_eV": -4.8, "upper_mark_eV": -0.7}, "As 4s": {"electrons_per_atom": 1.8, "centre_eV": -10.93, "lower_mark_eV": -12.3, "upper_mark_eV": -8.7}, "As 4p": {"electrons_per_atom": 4.2, "centre_eV": -2.95, "lower_mark_eV": -4.5, "upper_mark_eV": -0.9}, "N 2p": {"electrons_per_atom": 4.3, "centre_eV": -4.25, "lower_mark_eV": -6.0, "upper_mark_eV": -1.5}}, "states_at_the_fermi_level_per_eV_per_atom": 0.34, "mean_states_per_eV_per_atom_in_ranges_from_the_fermi_level": {"−1.5 to 0 eV": 0.64, "−0.3 to 0 eV": 0.53, "0 to 0.3 eV": 0.37, "0 to 1.5 eV": 0.58}, "shares_at_the_fermi_level_percent": {"Co 3d": 55, "As 4p": 18, "Ba 5d": 13, "N 2p": 7, "As 4s": 1, "the rest": 6}, "states_at_the_fermi_level_per_eV_per_atom_of_its_element": {"Ba 5d": 0.15, "Co 3d": 0.66, "As 4s": 0.01, "As 4p": 0.22, "N 2p": 0.17}}, "ground_state": {"method": "r²SCAN", "program": "our DFT code", "energy_above_hull_meV_per_atom": 4, "magnetic_order": "antiferromagnetic"}, "notes_on_the_results": {"notes": ["Within 1.5 eV of the Fermi level the density of states, per eV and atom and averaged over about 0.1 eV, is highest (0.99) at −1.20 eV. It stays above half of that from −2.43 to −0.88 eV, which reaches beyond those 1.5 eV. Within 1.5 eV of the Fermi level it is lowest (0.33) at +0.05 eV.", "The remaining notes are on the crystal's structure and ground state.", "The crystal's relaxation began in space group C2/m with 7 atoms in the primitive cell, and didn't keep that symmetry."]}, "run_times": {"this_property": ["Our DFT code, r²SCAN single point with density of states, 2 runs (14 atoms, 180 k-points, 1,188-point k-mesh for the density of states, spin-polarised): 2.9 to 3.0 min each on 16 vCPUs (AMD EPYC).", "Of these, the runs added for the analysis of the shells (methods run: r²SCAN) used 47 vCPU-minutes.", "Of these, the runs added for the analysis of the Fermi level (methods run: r²SCAN) used 49 vCPU-minutes.", "A calculation may also rest on runs that weren't added for it."]}}